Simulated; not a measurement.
{"formula": "Y2Cu4Ga3Ge", "space_group": "P-4m2", "property": "plasma frequency and Fermi velocity", "method": {"name": "r²SCAN", "program": "The DFT code and BoltzTraP2 26.3.1", "known_error": "In our tests on 28 metals, its plasma frequencies missed the measured ones by 13% in the median and were mostly too high, most of all in the magnets Fe and FeSn, at 1.7 and 2.6 times the measured."}, "notes": ["BoltzTraP2 interpolated the bands from 312 irreducible k-points. The sums over the Fermi surface are at 300 K, without spin–orbit coupling. The plasma frequency is Drude's, unscreened. All electrons are taken to have one mean free path λ, which isn't calculated. Correlations that make electrons heavier are left out."], "values": {"plasma_frequency_eV": 5.39, "rms_fermi_velocity_1e5_m_per_s": 6.74, "resistivity_times_mean_free_path_1e-16_ohm_m2": 12.1, "lowest_plasma_frequency_eV": 4.53, "highest_plasma_frequency_eV": 5.77, "resistivity_times_mean_free_path_along_best_axis_1e-16_ohm_m2": 10.7, "resistivity_times_mean_free_path_along_worst_axis_1e-16_ohm_m2": 16.7}, "structure": {"cell": {"a": 4.099, "c": 9.998}, "sites": [["Y", "2g", 0, 0.5, 0.2462], ["Cu", "1a", 0, 0, 0], ["Cu", "1b", 0.5, 0.5, 0], ["Cu", "2g", 0, 0.5, 0.6338], ["Ga", "1c", 0.5, 0.5, 0.5], ["Ga", "2g", 0, 0.5, 0.8711], ["Ge", "1d", 0, 0, 0.5]], "relaxed_in": "r²SCAN", "starting_structure": "a calculated one from the Alexandria database"}, "ground_state": {"method": "r²SCAN", "program": "dft", "energy_above_hull_meV_per_atom": 52, "magnetic_order": "none"}, "notes_on_the_results": {"notes": ["The plasma frequency is 5.77 eV in the ab plane and 4.53 along c, with a root mean square of 5.39. On their own k-mesh, these sums have 0.41 states per eV and atom at the Fermi level.", "The resistivity times λ is 10.7 × 10⁻¹⁶ Ω m² in the ab plane and 16.7 along c, with a harmonic mean of 12.1."]}, "run_times": {"this_property": ["r²SCAN single point with band energies (10 atoms, 256 k-points, bands at 56 k-points): 26 s on 4 vCPUs (AMD EPYC).", "r²SCAN single point with band energies, 4 runs (10 atoms, 256 k-points): from 15 s (bands at 135 k-points) to 30 s (bands at 320 k-points) on 16 vCPUs, summing to 97 s.", "BoltzTraP2, band interpolation and Boltzmann transport, 3 runs (10 atoms, 6 bands): from 6 s (56 irreducible k-points) to 7 s (312 irreducible k-points) on 4 vCPUs (Intel Xeon), summing to 19 s.", "Together these used 29 vCPU-minutes."]}}